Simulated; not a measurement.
{"formula": "InCr5S8", "space_group": "P1", "property": "band gap and magnetic moments under pressure", "method": {"name": "r²SCAN, from cells of slightly less and more volume with the shape and atoms relaxed, at 0 K", "program": "dft", "known_error": "In our tests of r²SCAN on nine mostly stiff crystals without moments, the gap's dE/d ln V was on average 1.0 eV from the measured one and its dE/dP 7 meV per GPa, though a soft crystal's error per GPa can be many times that, and those tests say nothing of a magnet's slopes."}, "notes": ["The remaining notes are on the crystal's structure and ground state.", "r²SCAN can choose the wrong magnetic order, or give one to a crystal that really has none."], "caution": "Some of these results are doubtful; see the notes after them.", "values": {"gap_slope_with_pressure_meV_per_GPa": -4.7, "gap_slope_with_log_volume_eV": 0.28, "least_direct_gap_slope_with_log_volume_eV": null, "log_moment_slope_with_log_volume": 0.34, "hydrostatic_bulk_modulus_GPa": 58.3}, "structure": {"cell": {"a": 3.415, "b": 8.715, "c": 9.117, "alpha": 75.19, "beta": 79.32, "gamma": 89.78}, "sites": [["In", "1a", 0, 0, 0], ["Cr", "1a", 0.2699, 0.4996, 0.9998], ["Cr", "1a", 0.5504, 0.1656, 0.411], ["Cr", "1a", 0.5953, 0.5172, 0.3166], ["Cr", "1a", 0.9054, 0.482, 0.6835], ["Cr", "1a", 0.9489, 0.8335, 0.589], ["S", "1a", 0.0134, 0.3421, 0.4802], ["S", "1a", 0.086, 0.0107, 0.3397], ["S", "1a", 0.1656, 0.6711, 0.1706], ["S", "1a", 0.3355, 0.3279, 0.8293], ["S", "1a", 0.4127, 0.9886, 0.6603], ["S", "1a", 0.486, 0.657, 0.5198], ["S", "1a", 0.6924, 0.3446, 0.1524], ["S", "1a", 0.8405, 0.6546, 0.8474]], "relaxed_in": "r²SCAN", "starting_structure": "a calculated one from the Materials Project"}, "ground_state": {"method": "r²SCAN", "program": "dft", "energy_above_hull_meV_per_atom": 0, "band_gap_eV": 1.18, "magnetic_order": "antiferromagnetic"}, "notes_on_the_results": {"notes": ["With 2% less and more volume (steps of 0.02 in ln V), and the shape and atoms relaxed, in the same magnetic order, the pressure changes by +1.21 and −1.12 GPa, which is a bulk modulus of 58.3 GPa. Each 1% of volume changes a by 0.29%, b by 0.45% and c by 0.32%, and the angles too.", "The r²SCAN gap changes by −9 meV when squeezed and by +2 meV when stretched, so dE/d ln V is 0.28 eV and dE/dP is −4.7 meV per GPa. The two sides differ, so that slope is rough.", "The least direct gap changes by −9 meV when squeezed and by −1 meV when stretched. Those make no single slope. The squeezed side alone gives a dE/d ln V of 0.43 eV and the stretched side −0.05, and neither counts as a result.", "The integral of the spin density's size, which is 1.13 μB per atom, changes by −0.69% when squeezed and by +0.67% when stretched, so d ln m/d ln V is 0.34.", "A slope of under 1 eV in the volume is within the method's error, so even its sign is unsure.", "The remaining notes are on the crystal's structure and ground state.", "The crystal's structure is within 0.1 Å of space group C2.", "The crystal's relaxation began in space group Cm with 14 atoms in the primitive cell, and didn't keep that symmetry.", "In rougher runs, whose k-points may differ, another magnetic order lies only 1.4 meV per Cr above the one that is given, and has a gap in r²SCAN that is about 0.4 eV narrower.", "Without a U, the gap in r²SCAN of a compound with moments on an open d shell can be several times too narrow."]}, "run_times": {"this_property": ["r²SCAN relaxation in a fixed cell, 9 runs (28 atoms, 84 k-points, spin-polarised): from 1.7 min to 4.5 min (both of those: 3 steps) on 16 vCPUs, summing to 30 min.", "r²SCAN single point with band energies, 3 runs (28 atoms, 84 k-points, spin-polarised): from 58 s (bands at 50 k-points) to 87 s (bands at 51 k-points) on 16 vCPUs (AMD EPYC), summing to 3.5 min.", "Together these used 8.9 vCPU-hours."]}}